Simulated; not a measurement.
{"formula": "C16H16N4O", "space_group": "P-1", "property": "relaxed structure and formation energy", "method": {"name": "r²SCAN+rVV10", "program": "dft", "known_error": "On molecular and organic crystals with hydrogen in our tests, none with a Hubbard U, it put 14 formation energies 0.1 eV per atom below their measured enthalpies, and made volumes 5% too small, on average. Its competing phases and elements may have used any of our builds. Put on one zero, their energies agreed within 0.13 meV per atom in nine of ten, but about one magnetic run in fifty ended in another state."}, "notes": ["The hull is built from a list of measured and predicted phases of these elements, in the same method. Most of those were relaxed by a learned potential and then loosely by DFT, which in a few left the potential's cell as it was.", "The formation energy leaves out zero-point energy, which matters with so much hydrogen, and in our tests those of compounds rich in N–H bonds lay 0.06 to 0.19 eV per atom below their measured enthalpies.", "The cohesive energy is relative to free atoms, and not to free molecules.", "An organic compound can lie far above the hull and still keep, since its bonds change only over high barriers.", "The groups are judged by their atoms' distances, and leave out bonds to metals.", "A label such as C1 counts that element's sites, in the structure's order.", "The formation energy is relative to graphite, H₂ molecules, O₂ molecules and N₂ molecules.", "Our list of phases has no other structure of this formula, so none was compared.", "In a crystal of molecules, the gap in r²SCAN+rVV10 was typically 35 to 45% narrower than by G₀W₀ in our tests."], "structure": {"cell": {"a": 7.341, "b": 7.047, "c": 13.441, "alpha": 80.68, "beta": 81.97, "gamma": 86.29}, "sites": [["C", "2i", 0.0515, 0.2287, 0.0128], ["C", "2i", 0.0758, 0.2927, 0.6673], ["C", "2i", 0.1223, 0.7193, 0.0156], ["C", "2i", 0.14, 0.3823, 0.7399], ["C", "2i", 0.1327, 0.3544, 0.5649], ["C", "2i", 0.1814, 0.2556, 0.9216], ["C", "2i", 0.1994, 0.0938, 0.3258], ["C", "2i", 0.239, 0.0901, 0.1315], ["C", "2i", 0.2444, 0.5695, 0.1771], ["C", "2i", 0.2658, 0.5274, 0.7108], ["C", "2i", 0.2562, 0.5009, 0.535], ["C", "2i", 0.2858, 0.0471, 0.2329], ["C", "2i", 0.3085, 0.0098, 0.401], ["C", "2i", 0.3019, 0.7196, 0.9502], ["C", "2i", 0.3242, 0.5855, 0.6081], ["C", "2i", 0.4587, 0.9153, 0.3527], ["H", "2i", -0.0173, 0.1758, 0.691], ["H", "2i", 0.0713, 0.1774, 0.3358], ["H", "2i", 0.0795, 0.2878, 0.5084], ["H", "2i", 0.2111, 0.4198, 0.2032], ["H", "2i", 0.2548, 0.6412, 0.2419], ["H", "2i", 0.2823, 0.0157, 0.4815], ["H", "2i", 0.3142, 0.5953, 0.7682], ["H", "2i", 0.2853, 0.8027, 0.8761], ["H", "2i", 0.299, 0.5502, 0.455], ["H", "2i", 0.3436, 0.0499, 0.0714], ["H", "2i", 0.3505, 0.5726, 0.9403], ["H", "2i", 0.3763, 0.5777, 0.1287], ["H", "2i", 0.4213, 0.6993, 0.5857], ["H", "2i", 0.4074, 0.7824, 0.9829], ["H", "2i", 0.4271, 0.1674, 0.6171], ["H", "2i", 0.4694, 0.1225, 0.8021], ["O", "2i", 0.3529, 0.2281, 0.9066], ["N", "2i", 0.0772, 0.3271, 0.8442], ["N", "2i", 0.0831, 0.1741, 0.1121], ["N", "2i", 0.1075, 0.6669, 0.1171], ["N", "2i", 0.4444, 0.9402, 0.2519]], "relaxed_in": "r²SCAN+rVV10", "before_relaxation": {"source": "a measured one from the Crystallography Open Database", "space_group": "P-1", "cell": {"a": 7.314, "b": 7.317, "c": 13.548, "alpha": 80.79, "beta": 82.64, "gamma": 86.33}, "sites": [["C", "2i", 0.0458, 0.2292, 0.0075], ["C", "2i", 0.0797, 0.2947, 0.6644], ["C", "2i", 0.1262, 0.7154, 0.0202], ["C", "2i", 0.1353, 0.3825, 0.7379], ["C", "2i", 0.1406, 0.357, 0.5638], ["C", "2i", 0.1749, 0.2542, 0.9182], ["C", "2i", 0.1942, 0.0904, 0.3192], ["C", "2i", 0.2326, 0.0911, 0.1268], ["C", "2i", 0.2489, 0.5608, 0.1799], ["C", "2i", 0.2531, 0.5278, 0.7126], ["C", "2i", 0.2575, 0.5026, 0.538], ["C", "2i", 0.2796, 0.0458, 0.2284], ["C", "2i", 0.3013, 0.0078, 0.3946], ["C", "2i", 0.3063, 0.7114, 0.9557], ["C", "2i", 0.3152, 0.5864, 0.6123], ["C", "2i", 0.4493, 0.9159, 0.3487], ["H", "2i", 0.0009, 0.1934, 0.6823], ["H", "2i", 0.0832, 0.1637, 0.3288], ["H", "2i", 0.1017, 0.299, 0.5126], ["H", "2i", 0.2187, 0.4299, 0.1945], ["H", "2i", 0.2471, 0.6098, 0.2433], ["H", "2i", 0.276, 0.0144, 0.4645], ["H", "2i", 0.291, 0.5869, 0.7636], ["H", "2i", 0.2947, 0.7864, 0.8899], ["H", "2i", 0.298, 0.5451, 0.4692], ["H", "2i", 0.318, 0.0587, 0.0728], ["H", "2i", 0.3426, 0.5833, 0.9467], ["H", "2i", 0.372, 0.5726, 0.1419], ["H", "2i", 0.3979, 0.6846, 0.5945], ["H", "2i", 0.4002, 0.7619, 0.9879], ["H", "2i", 0.4551, 0.1527, 0.6185], ["H", "2i", 0.486, 0.108, 0.7949], ["O", "2i", 0.3473, 0.2241, 0.9036], ["N", "2i", 0.0715, 0.3245, 0.8415], ["N", "2i", 0.0784, 0.174, 0.1077], ["N", "2i", 0.1141, 0.6645, 0.121], ["N", "2i", 0.4361, 0.9393, 0.2486]]}}, "values": {"formation_energy_eV_per_atom": -0.045, "energy_above_hull_meV_per_atom": 218, "cohesive_energy_eV_per_atom": 4.98, "band_gap_eV": 2.34, "gap_is_direct": false, "least_direct_gap_eV": 2.45, "density_g_per_cm3": 1.37, "volume_Å3_per_atom": 9.17, "magnetic_order": "none", "covalent_groups_of_non_metals_per_formula_unit": {"C16H16N4O": 1}, "dimensions_of_bonding": 0, "is_polar": false, "nearest_neighbours_Å": {"H–N": 1.03, "C–H": 1.08, "C–O": 1.25, "C–N": 1.29}, "neighbours": {"C1, C3, C4 and C12": "1 N at 1.35 to 1.41 Å and 2 C at 1.39 to 1.48 Å", "C2, C5, C7, C10, C11, C13 and C15": "1 H at 1.08 Å and 2 C at 1.39 to 1.41 Å (C–C–C 107 to 120°)", "C6": "1 O at 1.25 Å, 1 N at 1.39 Å and 1 C at 1.44 Å", "C8 and C16": "1 H at 1.08 to 1.09 Å, 1 N at 1.29 to 1.36 Å and 1 C at 1.39 to 1.43 Å (N–C–C 108 to 122°)", "C9": "3 H at 1.09 Å and 1 N at 1.44 Å", "C14": "3 H (2 at 1.09 and 1 at 1.10 Å) and 1 C at 1.48 Å", "H1, H2, H3, H4, H5, H6, H7, H8, H9, H10, H11, H12, H13, H14 and H15": "1 C at 1.08 to 1.10 Å", "H16": "1 N at 1.03 Å, facing 1 O at 1.78 Å (N–H···O 170°)", "O": "1 C at 1.25 Å", "N1 and N3": "1 N at 1.38 Å and 2 C at 1.35 to 1.44 Å", "N2": "2 C at 1.29 and 1.38 Å (120° apart)", "N4": "1 H at 1.03 Å and 2 C at 1.36 and 1.38 Å (C–N–C 110°)"}, "lowest_mixture_of_other_formulas": [{"formula": "C", "share_of_atoms": 0.419}, {"formula": "NH3", "space_group": "P2_13", "share_of_atoms": 0.324, "formation_energy_eV_per_atom": -0.365, "structure_is_from": "the Materials Project"}, {"formula": "NH3·H2O", "space_group": "Pbca", "share_of_atoms": 0.189, "formation_energy_eV_per_atom": -0.675}, {"formula": "CH4", "space_group": "I-43m", "share_of_atoms": 0.068, "formation_energy_eV_per_atom": -0.258, "structure_is_from": "the Materials Project"}], "energy_above_that_mixture_meV_per_atom": 218}, "measured": ["Measured at 113 K: a = 7.314 Å, b = 7.317 Å, c = 13.548 Å, α = 80.79°, β = 82.64° and γ = 86.33° (Jing and Chen, Acta Crystallographica E, 2007; COD 2211997). The relaxed volume is 4.3% smaller. In the measured cell, the relaxed fractional coordinates put every atom but H within 0.11 Å of its measured place, and every H within 0.25 Å. A measured place of H is often rough, above all where it was found with X-rays, which hardly see H and put it too near the atom that it is bonded to."], "notes_on_the_results": {"notes": ["DFT reaches this structure both by itself and after a learned potential has taken the relaxation's first steps. No distortion of lower symmetry was looked for, except any that an order of spins or orbitals brings, so the crystal may be unstable against one.", "The strongest bonds, judged by their lengths, form separate C₁₆H₁₆ON₄ groups, and the shortest contact between those is H–O at 1.78 Å. Between atoms other than H it is O–N at 2.80 Å.", "No moments survive from a start with parallel spins.", "The band gap is indirect, from Γ to the zone-boundary point k = (0, 0.5, 0.5). The least direct gap lies at Γ. Here k is in the reciprocal axes of the conventional cell."]}, "run_times": {"relaxation_and_ground_state": ["The learned potential PET-MAD, first guess at the structure, which DFT may not use (74 atoms): 68 s on 4 vCPUs (AMD EPYC).", "r²SCAN+rVV10 single point, 2 runs (74 atoms, spin-polarised): 15 s (16 k-points) and 24 s (18 k-points) on 16 vCPUs.", "r²SCAN+rVV10 relaxation, 4 runs (74 atoms): from 12 s (18 k-points, 2 steps) to 44 s (18 k-points, 15 steps) on 16 vCPUs, summing to 1.9 min.", "r²SCAN+rVV10 single point with band energies, 2 runs (74 atoms, 18 k-points): 23 s (bands at 51 k-points) and 28 s (bands at 95 k-points) on 16 vCPUs (AMD EPYC).", "Together these used 59 vCPU-minutes."]}}